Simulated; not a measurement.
{"formula": "Sr4SnS5", "space_group": "I4", "property": "spontaneous polarisation and its reversal", "method": {"name": "r²SCAN+rVV10, by the Berry phase along a path from a relaxed non-polar structure, at 0 K", "program": "The DFT code, with our own scripts for that structure, the path, the branch and the barrier", "known_error": "In our tests on 22 ferroelectric phases, the polarisation at 0 K was typically 28% from the one measured at finite temperature and usually too high, by half or more in all five with barriers under 5 meV per atom. At worst it was 6.6 times the measured one in SrBi₂Ta₂O₉ and 3.5 times in Sn₂P₂S₆, or 1.9 and 2.3 times other published values, which we took up only after seeing those misses. No measurement tests the barrier or the field."}, "notes": ["The polarisation is the change from the reference, a non-polar structure halfway to the reversed crystal, on the one branch that the Berry phase follows over 5 points of a path from there to the crystal, which are interpolated and not relaxed. It is the charge that this route carries, and one that moves other atoms, or turns whole molecules, can give another size or the opposite sign.", "The reference was relaxed with its symmetry held, and is given with its own axes, origin and order of sites.", "The shifts of the crystal's sites run from the reference to the crystal, and are measured from the mean of the S atoms.", "The reference is the top of the path. Another route could be easier.", "The ideal field comes from the path's steepest slope of the energy against the polarisation, with the whole crystal turning over at once. Real crystals switch at far lower fields, by moving the walls between domains, if they don't break down first.", "Of two far references that were found, DFT was given only the one that a learned potential, PET-OMat, chose after relaxing each itself. No value here is the potential's.", "References were sought only in the crystal's primitive cell. An antipolar order that needs a larger cell wasn't tried, and could lie far lower, even below the crystal.", "Where a cation has a lone pair, as Pb, Bi and Sn can, r²SCAN can greatly overstate the polar distortion, as it did in PbTiO₃ and Sn₂P₂S₆.", "The values leave out spin–orbit coupling.", "The remaining notes are on the crystal's structure and ground state.", "The gap in r²SCAN+rVV10 is typically 20 to 30% too narrow, by our tests."], "caution": "Some of these results are doubtful; see the notes after them.", "values": {"spontaneous_polarisation_μC_per_cm2": 11.2, "switching_barrier_upper_bound_meV_per_atom": 6.7, "polar_well_depth_upper_bound_meV_per_atom": 6.7, "ideal_switching_field_upper_bound_MV_per_cm": 5.9, "its_components_along_the_axes_μC_per_cm2": {"c": -11.2}, "quanta_between_branches_μC_per_cm2": {"c": 35.8}, "shifts_along_the_polarisation_Å": {"Sr": 0.06, "Sn": 0.13, "S1": -0.29, "S2": 0.07}, "reference_band_gap_eV": 1.91, "reference_energy_above_the_crystal_meV_per_atom": 6.7, "reference_structure": {"space_group": "I4/m", "cell": {"a": 9.462, "c": 5.974}, "sites": [["Sr", "8h", 0.2013, 0.3991, 0], ["Sn", "2a", 0, 0, 0], ["S", "2b", 0, 0, 0.5], ["S", "8h", 0.099, 0.7016, 0]]}}, "structure": {"cell": {"a": 9.461, "c": 6.015}, "sites": [["Sr", "8c", 0.1014, 0.2993, 0], ["Sn", "2a", 0, 0, 0.4887], ["S", "2a", 0, 0, 0.0578], ["S", "8c", 0.0999, 0.3, 0.4983]], "relaxed_in": "r²SCAN+rVV10", "starting_structure": "a calculated one from the Alexandria database"}, "ground_state": {"method": "r²SCAN+rVV10", "program": "dft", "energy_above_hull_meV_per_atom": 24, "magnetic_order": "none"}, "notes_on_the_results": {"notes": ["The path has a gap at every point that was calculated.", "The search went on to far references, which take a large shear, or a shift of over 1.2 Å for some atom or 0.56 Å as a root mean square. Their paths' values are printed only for comparison, since a real crystal may well not switch by so long a route.", "A far one, in space group I4/mmm, lies 220 meV per atom above the crystal. Its unrelaxed path's barrier is 220 meV per atom, and it carries 11.2 μC/cm²."]}, "run_times": {"this_property": ["r²SCAN+rVV10 relaxation, 3 runs (10 atoms, 32 k-points): from 10 s (3 steps) to 14 s (6 steps) on 4 vCPUs (AMD EPYC), summing to 37 s.", "r²SCAN+rVV10 relaxation, 2 runs (10 atoms, 160 k-points, 3 steps): 8 to 9 s each on 16 vCPUs (AMD EPYC).", "r²SCAN+rVV10 single point with band energies, 4 runs (10 atoms, 32 k-points): from 9 s (bands at 8 k-points) to 13 s (bands at 47 k-points) on 4 vCPUs (AMD EPYC), summing to 44 s.", "r²SCAN+rVV10 single point with band energies (10 atoms, 32 k-points, bands at 54 k-points): 7 s on 16 vCPUs (AMD EPYC).", "r²SCAN+rVV10 single point with Berry-phase polarisation, 14 runs (10 atoms, 6×6×6 k-mesh): 15 to 27 s each on 4 vCPUs (AMD EPYC), summing to 5.2 min.", "The learned potential PET-OMat, screening of polarisation-switching paths (10 atoms, 2 paths): 11 s on 4 vCPUs (AMD EPYC).", "Together these used 33 vCPU-minutes."]}}